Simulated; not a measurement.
{"formula": "Sr6Zn2Al", "space_group": "Immm", "property": "Bader charges", "method": {"name": "r²SCAN, with Bader's analysis of the density", "program": "our DFT code", "known_error": "In our tests on over 100 crystals, our DFT code's and VASP's mean charges of an element differed by 0.01 e in the median, and by about 0.3 e at most, in perchlorates, where our DFT code's match a calculation with all the electrons."}, "notes": ["Sites are numbered by element in the order of the structure's list, and are given only where an element's atoms differ by 0.05 e or more.", "A Bader charge is not an oxidation state: in a salt it's usually smaller, and in an alloy it also counts how the atoms share the space.", "Our own script averages the atoms' charges, and gives any maximum of the density on a bond between two like atoms of a non-metal or metalloid to those atoms.", "The remaining notes are on the crystal's structure and ground state.", "r²SCAN can give a metal moments that are too large, or that the real one lacks, and can choose the wrong order."], "caution": "Some of these results are doubtful; see the notes after them.", "values": {"mean_charges_e": null}, "structure": {"cell": {"a": 10.647, "b": 11.179, "c": 11.551}, "sites": [["Sr", "8l", 0, 0.318, 0.2494], ["Sr", "8m", 0.1886, 0, 0.164], ["Sr", "8n", 0.2754, 0.3248, 0], ["Zn", "4g", 0, 0.1771, 0], ["Zn", "4i", 0, 0, 0.3901], ["Al", "2b", 0, 0.5, 0.5], ["Al", "2d", 0.5, 0, 0.5]], "relaxed_in": "r²SCAN", "starting_structure": "a calculated one from the Alexandria database"}, "ground_state": {"method": "r²SCAN", "program": "our DFT code", "energy_above_hull_meV_per_atom": 34, "magnetic_order": "ferrimagnetic"}, "notes_on_the_results": {"notes": ["A run for this analysis departs from the ground state's: a moment differs by 0.23 μB. So one of the two isn't converged, or they are in different states. For that reason its figures, which follow, don't count as the crystal's values.", "Bader charges, in e, as each element's mean: Sr +1.07, Zn −1.96 and Al −2.51.", "Where an element's atoms differ, their charges by site are: Sr1 +1.01, Sr2 +1.07, Sr3 +1.13, Zn1 −2.22, Zn2 −1.69, Al1 −2.73 and Al2 −2.28.", "The atoms' regions have mean volumes, in Å³, of: Sr 28.5, Zn 52.1 and Al 68.8."]}, "run_times": {"this_property": ["Our DFT code, r²SCAN single point with Bader charges, 2 runs (18 atoms, 192 k-points, spin-polarised): 4.2 to 6.0 min each on 16 vCPUs (AMD EPYC)."]}}